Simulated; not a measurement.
{"fragment": "MoOCl4", "formula": "MoOCl4", "covered_by": "H*, 12 in the cell, or 10.7 a nm²", "face": "Mo(110)", "about": "Part of a network of reactions for the thermal atomic layer deposition of Mo on itself. The slab was cut from the crystal at rev-vdW-DF2's lattice (a = 3.149 Å), and is 6.7 Å thick, with its lowest 50% of atoms held. In rev-vdW-DF2's tests of this slab with Cl, CO and an adatom, a finer k-mesh than the energies' moved an energy of adsorption by up to 0.03 eV (1.5%), a wider cell (where the site was the same) by 0.02 eV (0.8%), and more held layers by 0.02 eV (0.9%), where the percentages are of those energies' mean size. ", "method": "Plane-wave PAW DFT in our DFT code. rev-vdW-DF2 made the structures and vibrations, from starts that learned potentials proposed, and r²SCAN+rVV10, optB88-vdW and RPBE are single points on those structures. optB88-vdW is close kin to rev-vdW-DF2, so their agreement shows little. RPBE has no dispersion, so it binds large fragments too weakly, to the slab and to each other. A star marks what is adsorbed. Energies are electronic, with no zero-point energy unless they say so. PET-MAD ran with D3 dispersion. The slab is Mo64, with its lowest 32 atoms held, in a cell of 1.12 nm² by 25 Å, with a dipole correction. Its k-mesh is 2×2 shifted for structures and 3×3 for energies, which are extrapolated from a Gaussian smearing of 0.2 eV. Each energy had a search for lower electronic states. rev-vdW-DF2's also tested for a magnet, and the other methods have spin only where it found one. In a bond or a structure the slab's atoms are marked (s) and the layer's (l), and z is from the slab's highest atom under the layer alone. Atoms count as bonded within 1.22 times the sum of their covalent radii plus 0.1 Å, and hollows of different stacking aren't told apart. Wavenumbers are with the slab held still, so by the reduced mass the stretch of a bond to one of its atoms is too low, by up to about half where that atom is much the lighter. The layer is held still too, so the stretch of a heavy atom's bond to one of its light atoms can be several times too low. The layer's copies are spectators, and whatever the equation names is added to them. Every structure has that same count, which stay whole on the slab but are arranged anew, and its energy is taken against the layer alone, as its own search arranged it, which needn't be the lowest way. What is added can squeeze the spectators into the rest of a small cell, which can cost more than on a wide face at this coverage. Only a metal atom that is added, bare or in a complex, may bond to spectators, and not if one of its ligands is their like. Any other bond to one counts as another species, and so as another step. Whether such a layer would form, or last at a process's temperature, isn't tested here.", "the_layer_alone_in_rev-vdW-DF2": {"copies_by_their_bonds": {"H to 3 Mo": 12}}, "known_errors": ["Against 9 binding energies of H, O and small molecules on Ru, Rh and Ir, derived from measurements, the mean absolute error was 0.33 eV (29% of the mean size) in rev-vdW-DF2, 0.49 (43%) in r²SCAN+rVV10, 0.33 (29%) in optB88-vdW and 0.29 (25%) in RPBE. In rev-vdW-DF2, all of them were too strong. RPBE's error is mostly that of NH₃ and two alkanes, which it binds too weakly or not at all. In rev-vdW-DF2, 7 differences between them of over 0.2 eV (0.61 on average) were 25% off, and 100% had the right sign. So rev-vdW-DF2 missed our pass mark (0.2 eV and 25%, with differences under 50% off and 85% right in sign). Trends between faces are barely tested. No measured case had a halogen, a precursor or a large ligand, or was on Mo or a compound.", "In all 26 whole reactions that were checked against tabulated enthalpies (of metal halides, carbonyls and RuO₄), all four methods put the way from the gaseous precursor to the film too far uphill, by a mean 1.6 to 1.9 eV a molecule (47% to 57% of the mean size). Their spread doesn't show this error, and how it's shared among the steps is unknown.", "That check is of clean faces. Among spectators only two values were checked, water's binding among O on Ru and CO's barrier to burning among O on Rh (with 0.44 of a layer, against the measured 0.5), and the mean absolute error was 0.18 eV (20% of the mean size) in rev-vdW-DF2, 0.33 (37%) in r²SCAN+rVV10, 0.18 (21%) in optB88-vdW and 0.27 (30%) in RPBE. These are too few for a pass.", "A lower arrangement may exist. A fragment that is no step's reactant has seldom had such a start.", "Of 161 random states and tops on covered faces, a search twice as long from another seed found one lower by over 0.1 eV for 29 (18%), by 1.12 eV at most, and only a higher one for 25. It found one for 1 of the 2 that had none.", "In 14 random cases with no spin in the narrower cells, VASP's r²SCAN+rVV10 gave the saddles' heights over their two ends within 0.008 eV of this program's on average (1.0% of their mean size), and 0.04 eV at worst."], "search": "The learned potential PET-MAD relaxed 56 starts, and then 32 changes to the lowest. The starts brought the free molecule down onto the layer or into a hole in it, or took its poses from the clean face, so a lower form may lie behind a barrier. One more had DFT's state on the clean face, held while the spectators settled. Some were set aside, as it broke up (9 starts). Another learned potential relaxed the lowest again. DFT relaxed 6 of the proposed structures.", "reaction": "MoOCl4(g) → MoOCl4*", "its_energy_eV": {"covered": {"rev-vdW-DF2": -4.47, "r²SCAN+rVV10": -4.96, "optB88-vdW": -4.37, "RPBE": -2.14, "range": "2.82 eV, 71% of their mean size (0.59 eV without RPBE)", "signs": "agree"}, "clean": {"rev-vdW-DF2": -6.07, "r²SCAN+rVV10": -6.79, "optB88-vdW": -5.98, "RPBE": -3.88}}, "rise_from_the_clean_face_eV": {"rev-vdW-DF2": 1.61, "r²SCAN+rVV10": 1.84, "optB88-vdW": 1.61, "RPBE": 1.75, "range": "0.23 eV, 14% of their mean size (0.23 eV without RPBE)", "signs": "agree"}, "in_rev-vdW-DF2": {"bonded": "Mo to 4 Mo; Cl to 2 Mo (×2); Cl to 1 Mo; O to 3 Mo", "bonded_on_the_clean_face": "Mo to 4 Mo; Cl to 3 Mo (×2); Cl to 2 Mo; O to 3 Mo", "bonds_to_the_slab_Å": {"Mo1–Mo(s)": [2.54, 2.71, 2.94, 2.99], "Cl2–Mo(s)": [2.56, 2.64], "Cl3–Mo(s)": [2.62, 2.67], "Cl4–Mo(s)": [2.56], "O6–Mo(s)": [2.07, 2.08, 2.12]}, "own_bonds_Å": {"Mo1–Cl2": 2.54, "Mo1–Cl3": 2.52, "Mo1–Cl4": 2.44, "Mo1–Cl5": 2.35, "Mo1–O6": 2.15}, "bader_charge_e": -1.99, "bader_charges_e": {"Mo1": 1.17, "Cl2": -0.53, "Cl3": -0.5, "Cl4": -0.54, "Cl5": -0.52, "O6": -1.07}, "work_function_eV": {"the_layer_alone": 4.84, "with_it": 5.67}, "wavenumbers_cm-1": "49 75 95 109 119 139 151 175 182 202 214 230 251 269 344 395 435 486", "to_the_nearest_spectators_Å": ["Cl3–H(l) 2.50", "Cl2–H(l) 2.57", "Cl3–H(l) 2.64"], "structure_Å": "Mo1 0.00 0.00 2.02; Cl2 2.24 1.18 2.22; Cl3 -2.19 -1.23 2.27; Cl4 -1.21 2.06 2.54; Cl5 0.39 -0.65 4.25; O6 0.44 -1.97 1.27; Mo(s) 1.85 -1.11 0.02; Mo(s) 1.00 1.50 0.00; Mo(s) -0.91 -1.12 -0.07; Mo(s) -1.65 1.55 0.07; Mo(s) 3.70 1.40 0.03; Mo(s) -3.53 -1.05 0.02; Mo(s) 0.07 -3.67 0.05; H(l) -3.19 0.69 1.02; H(l) 1.41 3.30 1.03; H(l) -3.88 -2.73 0.91"}, "doubts": ["Some of these results are doubtful; see the notes after them."], "notes_on_the_results": {"doubts": ["In rev-vdW-DF2 3 of 6 starts of MoOCl4* didn't stay as they were. The lowest of those became MoOCl3* + Cl*, 0.70 eV below the given state, which may be short-lived.", "On PET-MAD 9 of 56 starts of MoOCl4* broke up, so it may split where it reaches the slab, as most of those starts put it in a ready hole in the layer. Its state is only the lowest that stayed whole.", "In rev-vdW-DF2 2 of 4 starts of MoOCl4* on the clean face didn't stay as they were. The lowest of those became MoOCl2* + 2 Cl*, 1.17 eV below the given state, which may be short-lived.", "On PET-MAD 63 of 64 starts of MoOCl4* on the clean face broke up, so it may split as it lands. Its state is only the lowest that stayed whole."]}, "run_times": ["a search for a fragment's layers with the learned potential PET-MAD (90 atoms): 822 s on 16 vCPUs (AMD EPYC).", "anneals by molecular dynamics, and relaxations with a learned potential, and not DFT (76 atoms): 95 s on one shared H100.", "relaxations with a learned potential, and not DFT, 2 runs (76 to 82 atoms): 1 to 2 s each on one shared H100.", "rev-vdW-DF2 relaxation of a slab in our DFT code, 10 runs (76 to 82 atoms): 32 to 302 s each on 16 vCPUs (AMD EPYC, Intel Xeon).", "rev-vdW-DF2 single point on a slab in our DFT code, with a search for lower electronic states, 8 runs (76 to 82 atoms): 19 to 560 s each on 16 vCPUs (AMD EPYC).", "a search for a fragment's poses with the learned potential PET-MAD (70 atoms): 375 s on 16 vCPUs (AMD EPYC).", "a search for a fragment's poses among spectators with the learned potential PET-MAD, 2 runs (82 atoms): 559 to 951 s each on 16 vCPUs (AMD EPYC).", "a search for spectators' places around a held fragment with the learned potential PET-MAD (82 atoms): 86 s on 16 vCPUs (AMD EPYC).", "r²SCAN+rVV10 single point on a slab in our DFT code, with a search for lower electronic states, 4 runs (76 to 82 atoms): 155 to 704 s each on 16 vCPUs (AMD EPYC).", "optB88-vdW single point on a slab in our DFT code, with a search for lower electronic states, 4 runs (76 to 82 atoms): 36 to 375 s each on 16 vCPUs (AMD EPYC).", "RPBE single point on a slab in our DFT code, with a search for lower electronic states, 4 runs (76 to 82 atoms): 33 to 345 s each on 16 vCPUs (AMD EPYC).", "rev-vdW-DF2 force constants of an adsorbate by finite differences in our DFT code (82 atoms): 473 s on 16 vCPUs (AMD EPYC).", "rev-vdW-DF2 relaxation with a molecule's height held in our DFT code, with the learned potential PET-MAD choosing the steps, 2 runs (82 atoms): 213 to 252 s each on 16 vCPUs (AMD EPYC)."]}